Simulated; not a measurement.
{"material": "amorphous Si₇₀Ge₁₆B₁₄ oxide", "family": "silicate glasses and oxynitrides", "design": {"base": "Si", "second": "Ge", "second_percent": 16, "third": "B", "third_percent": 14, "fourth": null, "fourth_percent": 0, "nitrogen": 0}, "nominal_atomic_percent": {"B": 4.78, "Ge": 5.46, "O": 65.87, "Si": 23.89}, "method": "One cell of this glass, which learned potentials quenched from the melt and DFT then relaxed. One cell's values scatter about the glass's. Springs kept the hot anions from pairing. So fast a quench leaves more disorder than a real glass has, and the composition may really crystallise or unmix. VASP then calculated the cells in r²SCAN+rVV10 at one k-point, without spin. A cell counts as relaxed if no force is over 0.15 eV/Å. A learned potential proposes how the ions follow a strain or a field, and directions in which it slides are pinned. That can leave one cell's modulus a fifth too high. The moduli are Voigt's averages, an upper bound. Neighbours are counted within 1.32 times the cation's usual distance to its three nearest anions, and their means are over the cations. The mean bond length averages each kind of bond's median. The formation energy is from the elements' crystals and molecules, whose runs had their own cutoff and k-meshes, with no correction. The electrons' responses are plain r²SCAN's. The spectrum is of independent electrons on a finer mesh, with the empty bands raised by HSE06's shift. Tauc's line is fitted where α is 30,000 to 100,000 per cm, and no gap is given where it ends well below the cells' lowest transitions. The index is at 633 nm, from ε∞ in a finite field, with that spectrum's dispersion.", "check_against_measurements": {"summary": "Against measurements on dense films and bulk glasses of oxides and oxynitrides, this method's mean error, and its root-mean-square error in a change, were: density 1% low and 5% (45 cases); Young's modulus 18% low and 21% (29 cases); index 1% high and 3% (34 cases); dielectric constant κ 3% low and 37% (76 cases); Tauc gap 13% low and 23% (31 cases, and 1 with no value). Over amorphous materials of all sorts, they were 1% high and 2% for 50 bond lengths, and 1% high and 13% for 53 coordination numbers. No formation energy or thermal conductivity was compared.", "properties": {"density": {"bar": "met", "least_change_taken_as_resolved": "12%"}, "Young's modulus": {"bar": "missed, with an error in a change of 21% (23% among films), against a bar of 11% and 64% for predicting no change", "least_change_taken_as_resolved": "26%"}, "refractive index": {"bar": "missed, with an error in a change of 4.1% among films, against a bar of 3.5% and 19% for predicting no change", "least_change_taken_as_resolved": "7%"}, "dielectric constant κ": {"bar": "missed, with an error in a change of 37% (45% among films), against a bar of 15% and 90% for predicting no change", "least_change_taken_as_resolved": "57%"}, "Tauc gap": {"bar": "missed, with an error in a change of 23%, against a bar of 9% and 39% for predicting no change", "least_change_taken_as_resolved": "26%"}, "mean bond length": {"bar": "missed, with an error in a change of 2.7% among films, against a bar of 2% and 22% for predicting no change", "least_change_taken_as_resolved": "4%"}, "mean coordination number": {"bar": "missed, with an error in a change of 13% (15% among films), against a bar of 10% and 69% for predicting no change", "least_change_taken_as_resolved": "17%"}}}, "atoms_in_the_cell": {"B": 4, "Ge": 5, "O": 64, "Si": 24}, "density_g_per_cm3": 2.344, "youngs_modulus_gpa": 52.021, "mean_coordination": 3.879, "mean_bond_length_angstrom": 1.614, "formation_energy_ev_per_atom": -2.732, "bulk_modulus_gpa": 28.612, "shear_modulus_gpa": 21.73, "failures": [], "structure_from_the_learned_potential": {"cubic_cell_side_angstrom": 11.444, "positions_angstrom": {"B": [[8.074, 7.464, 8.122], [0.039, 2.801, 5.871], [7.037, 2.138, 0.065], [2.551, 6.047, 8.225]], "Ge": [[0.322, 0.373, 4.351], [4.583, 9.329, 6.209], [5.209, 7.628, 3.646], [0.534, 6.13, 1.479], [6.794, 10.025, 8.133]], "O": [[7.437, 6.763, 9.111], [4.658, 2.346, 2.526], [3.718, 6.839, 3.218], [4.466, 10.857, 5.367], [8.789, 6.777, 7.2], [10.783, 10.589, 5.126], [1.916, 9.957, 8.456], [9.188, 0.886, 6.97], [3.532, 4.33, 3.998], [0.858, 3.789, 5.434], [0.506, 8.654, 6.608], [5.517, 10.259, 0.363], [6.519, 6.506, 3.497], [6.49, 4.886, 5.713], [5.23, 9.305, 7.83], [0.062, 0.382, 2.638], [8.997, 10.89, 2.509], [5.134, 3.779, 7.618], [2.988, 8.692, 6.327], [4.301, 0.283, 9.857], [10.266, 0.378, 0.325], [9.177, 4.352, 1.591], [3.015, 1.614, 0.343], [5.951, 1.345, 11.371], [1.919, 1.069, 9.476], [7.29, 4.062, 3.399], [1.965, 0.022, 4.789], [6.932, 3.263, 0.828], [1.769, 6.119, 4.794], [0.298, 0.308, 7.528], [1.929, 5.262, 7.298], [5.94, 4.733, 9.918], [8.676, 4.884, 10.467], [10.762, 6.951, 2.499], [10.187, 1.309, 9.308], [11.127, 5.438, 0.13], [3.828, 1.96, 5.114], [11.111, 1.845, 4.978], [3.884, 11.272, 2.117], [10.907, 9.536, 1.505], [8.363, 1.906, 2.445], [2.364, 2.004, 2.91], [8.755, 5.786, 4.773], [9.895, 8.113, 5.176], [5.482, 8.173, 5.282], [1.333, 7.726, 1.347], [0.64, 8.815, 3.832], [8.052, 8.835, 8.054], [3.846, 2.982, 9.743], [2.134, 7.346, 8.412], [7.683, 4.289, 8.057], [8.182, 1.752, 10.882], [3.577, 5.52, 8.967], [6.888, 11.181, 6.851], [10.991, 5.917, 6.204], [1.752, 5.166, 2.287], [11.019, 2.777, 7.164], [5.292, 8.993, 2.597], [6.833, 10.859, 9.65], [6.46, 11.388, 2.591], [10.456, 3.001, 11.213], [7.049, 2.362, 6.389], [7.938, 0.606, 4.661], [2.919, 0.595, 7.157]], "Si": [[5.669, 11.361, 10.641], [3.479, 1.378, 1.849], [10.407, 11.05, 1.735], [7.936, 3.427, 2.09], [9.788, 1.589, 10.823], [7.774, 0.925, 6.219], [3.298, 1.53, 10.201], [10.506, 1.332, 7.749], [7.254, 5.351, 4.362], [9.826, 4.451, 0.099], [5.294, 10.461, 1.961], [6.601, 3.813, 6.927], [7.897, 0.481, 3.07], [9.612, 6.66, 5.821], [3.601, 2.759, 3.727], [11.217, 9.039, 5.208], [7.451, 5.154, 9.423], [1.011, 5.308, 5.97], [2.691, 5.642, 3.549], [1.762, 0.106, 8.182], [1.869, 8.653, 7.489], [4.602, 4.254, 9.079], [3.284, 0.508, 5.588], [0.175, 8.365, 2.341]]}}, "structure_relaxed_by_dft": {"cubic_cell_side_angstrom": 11.424, "positions_angstrom": {"B": [[8.067, 7.452, 8.112], [0.024, 2.808, 5.839], [7.024, 2.147, 0.061], [2.543, 6.033, 8.216]], "Ge": [[0.322, 0.383, 4.333], [4.575, 9.311, 6.202], [5.212, 7.613, 3.641], [0.546, 6.106, 1.488], [6.779, 10.007, 8.124]], "O": [[7.417, 6.748, 9.093], [4.653, 2.336, 2.527], [3.72, 6.836, 3.208], [4.46, 10.832, 5.343], [8.791, 6.768, 7.195], [10.752, 10.579, 5.095], [1.899, 9.942, 8.455], [9.159, 0.874, 6.954], [3.55, 4.331, 4.009], [0.864, 3.782, 5.41], [0.492, 8.654, 6.598], [5.488, 10.251, 0.36], [6.519, 6.487, 3.488], [6.473, 4.881, 5.71], [5.213, 9.283, 7.831], [0.073, 0.382, 2.616], [8.989, 10.859, 2.503], [5.117, 3.77, 7.614], [2.974, 8.686, 6.319], [4.283, 0.294, 9.831], [10.24, 0.37, 0.312], [9.174, 4.34, 1.593], [2.998, 1.606, 0.354], [5.939, 1.351, 11.349], [1.894, 1.077, 9.462], [7.285, 4.037, 3.407], [1.96, 0.03, 4.791], [6.92, 3.27, 0.83], [1.782, 6.12, 4.792], [0.306, 0.326, 7.482], [1.93, 5.239, 7.288], [5.928, 4.715, 9.912], [8.666, 4.874, 10.451], [10.759, 6.931, 2.514], [10.174, 1.303, 9.278], [11.116, 5.436, 0.13], [3.832, 1.962, 5.122], [11.072, 1.85, 4.945], [3.86, 11.247, 2.135], [10.902, 9.51, 1.496], [8.357, 1.892, 2.422], [2.353, 2.014, 2.926], [8.748, 5.76, 4.771], [9.875, 8.096, 5.151], [5.484, 8.154, 5.28], [1.353, 7.699, 1.348], [0.66, 8.806, 3.828], [8.041, 8.826, 8.045], [3.822, 2.985, 9.74], [2.113, 7.329, 8.393], [7.665, 4.269, 8.05], [8.167, 1.767, 10.847], [3.569, 5.517, 8.964], [6.855, 11.154, 6.831], [10.983, 5.909, 6.191], [1.763, 5.143, 2.297], [10.975, 2.785, 7.132], [5.287, 8.979, 2.595], [6.821, 10.856, 9.632], [6.445, 11.373, 2.576], [10.451, 2.993, 11.189], [7.022, 2.352, 6.373], [7.922, 0.603, 4.644], [2.93, 0.58, 7.157]], "Si": [[5.649, 11.35, 10.619], [3.459, 1.374, 1.863], [10.396, 11.022, 1.72], [7.93, 3.418, 2.09], [9.77, 1.587, 10.791], [7.747, 0.916, 6.2], [3.273, 1.532, 10.19], [10.481, 1.332, 7.718], [7.249, 5.332, 4.359], [9.819, 4.443, 0.099], [5.273, 10.446, 1.96], [6.581, 3.802, 6.917], [7.887, 0.472, 3.056], [9.601, 6.647, 5.811], [3.605, 2.76, 3.734], [11.193, 9.03, 5.193], [7.437, 5.141, 9.414], [1.02, 5.298, 5.957], [2.703, 5.636, 3.551], [1.753, 0.108, 8.168], [1.853, 8.643, 7.481], [4.586, 4.248, 9.075], [3.286, 0.507, 5.585], [0.196, 8.346, 2.339]]}}, "run_times": ["melt and quench on the learned potential PET-MAD-S 1.6 (with VASP's single points, to correct its pressure), 6 runs (97 to 102 atoms): 5,038 to 7,028 s each on 4 vCPUs (AMD EPYC).", "r²SCAN+rVV10 relaxation in VASP, 6 runs (97 to 102 atoms): 677 to 1,105 s each on 16 vCPUs (AMD EPYC).", "r²SCAN response to a field in VASP, 4 runs (100 to 102 atoms): 1,032 to 1,607 s each on 16 vCPUs (AMD EPYC, Intel Xeon).", "r²SCAN+rVV10 force constants in VASP, 4 runs (100 to 102 atoms): 1,064 to 1,229 s each on 16 vCPUs (AMD EPYC, Intel Xeon).", "r²SCAN+rVV10 elastic constants in VASP, 6 runs (97 to 102 atoms): 1,306 to 2,094 s each on 16 vCPUs (AMD EPYC, Intel Xeon).", "HSE06 levels in VASP, 4 runs (100 to 102 atoms): 171 to 198 s each on 16 vCPUs (AMD EPYC, Intel Xeon).", "r²SCAN optical spectrum in VASP, 4 runs (100 to 102 atoms): 486 to 732 s each on 16 vCPUs (AMD EPYC, Intel Xeon).", "r²SCAN response to a field in VASP (again, by damped steps, as the Born charges had missed their sum rule), 2 runs (102 atoms): 1,187 to 1,789 s each on 16 vCPUs (Intel Xeon)."]}